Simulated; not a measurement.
{"material": "amorphous Ge₄₀Si₁₇Se₂₈.₈S₁₄.₂", "family": "chalcogenide glasses", "design": {"Ge": 40, "As": 0, "Sb": 0, "Si": 17, "Ga": 0, "chalcogens": {"Se": 67, "S": 33}}, "nominal_atomic_percent": {"Ge": 40, "Si": 17, "Se": 28.81, "S": 14.19}, "method": "A learned potential (a NEP fitted to r²SCAN-D3) cooled 16 melts of about 400 atoms from 1400 K at 0.5 K/ps in LAMMPS. The melts were cooled under 0.1 GPa, which was then released. The densities and neighbours are the potential's, at 300 K, over the 16 that stayed amorphous. The mean coordination counts an atom's neighbours, which lie within 1.18 times the sum of the covalent radii. The neighbours are counted in the same way. The rest are means over small cells, which the potential quenched faster. r²SCAN-D3 in the DFT code relaxed the atoms without spin, in a cell whose volume the potential had set, and HSE06 was run on the result. A gap lies between a cell's highest filled and lowest empty levels at Γ. The gap without tail states leaves about four orbitals per hundred atoms out of each band. The formation energy is from the elements' crystals, with no correction. The quench is many orders of magnitude faster than any real melt's, and the glass has no hydrogen or pores, so a deposited film may be denser or lighter. This composition may crystallise or unmix when it is really melted. In tests r²SCAN-D3 lowered the potential's resting cells by 20 to 75 meV/atom, so the potential's structures are approximate.", "check_against_measurements": {"summary": "This method's density was compared with 44 bulk chalcogenide glasses. It was 5% low on average and 12% low at worst, and a change between any two was off by 4.4% (root mean square). Between like glasses of one series it did no better than keeping the volume of an atom constant. The error follows the composition, for a reason that is unchecked. Ge–As–Se glasses with at most 25% Ge and at least 60% Se were 6 to 10% too light and GeS₂ 12%, while selenides with 33 to 40% Ge were within 2%, glasses with Ga within about 3%, and tellurides 0 to 5% too light. The number density is the same quantity over the known mean mass, so it has the same errors. No deposited film was compared, and nor was any gap, formation energy or coordination number.", "properties": {"density": {"bar": "met", "least_change_taken_as_resolved": "13%"}, "number density": {"bar": "met", "least_change_taken_as_resolved": "13%"}}}, "density_g_per_cm3": {"mean": 3.794, "standard_error": 0.016}, "atoms_per_nm3": {"mean": 37.381, "standard_error": 0.157}, "mean_coordination": {"mean": 3.125, "standard_error": 0.005}, "formation_energy_ev_per_atom": {"mean": -0.141, "standard_error": 0.006}, "r2scan_gap_ev": {"mean": 0.562, "standard_error": 0.054}, "r2scan_gap_without_tail_states_ev": {"mean": 1.401, "standard_error": 0.046}, "hse06_gap_ev": {"mean": 0.805, "standard_error": 0.075}, "hse06_gap_without_tail_states_ev": {"mean": 1.766, "standard_error": 0.054}, "each_glass_density_g_per_cm3": [3.827, 3.857, 3.706, 3.852, 3.727, 3.797, 3.835, 3.851, 3.728, 3.825, 3.777, 3.69, 3.836, 3.737, 3.755, 3.908], "neighbours": {"Ge": {"Ge": {"number": 2.481, "distance_angstrom": 2.497}, "Si": {"number": 0.297, "distance_angstrom": 2.422}, "S": {"number": 0.186, "distance_angstrom": 2.354}, "Se": {"number": 0.831, "distance_angstrom": 2.493}}, "Si": {"Ge": {"number": 0.699, "distance_angstrom": 2.422}, "Si": {"number": 0.256, "distance_angstrom": 2.374}, "S": {"number": 1.283, "distance_angstrom": 2.148}, "Se": {"number": 1.767, "distance_angstrom": 2.299}}, "S": {"Ge": {"number": 0.525, "distance_angstrom": 2.354}, "Si": {"number": 1.537, "distance_angstrom": 2.148}}, "Se": {"Ge": {"number": 1.154, "distance_angstrom": 2.493}, "Si": {"number": 1.043, "distance_angstrom": 2.299}}}, "small_cells": {"asked": 6, "relaxed": 6, "with_hse06": 6, "whose_relaxation_ended_early": 0, "with_crystalline_order": 0}, "run_times": ["a learned potential's quench at 0.5 K/ps in LAMMPS, 4 melts to a run, 4 runs (398 to 402 atoms): 7,090 to 9,307 s each on 4 vCPUs (AMD EPYC).", "a learned potential's quench of 6 small cells in LAMMPS (80 atoms): 375 s on 4 vCPUs (AMD EPYC).", "r²SCAN-D3 relaxation, 6 runs (79 to 81 atoms): 85 to 212 s each on 16 vCPUs (AMD EPYC, Intel Xeon).", "r²SCAN-D3 single point, 6 runs (79 to 81 atoms): 8 to 17 s each on 16 vCPUs (AMD EPYC, Intel Xeon).", "HSE06 single point, 6 runs (79 to 81 atoms): 27 to 54 s each on 16 vCPUs (AMD EPYC, Intel Xeon)."]}